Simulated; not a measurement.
{"step": "CH3I* → CH3* + I*", "face": "TiSi(210)", "about": "Part of a network of reactions for the thermal atomic layer deposition of TiSi on itself. The slab was cut from the crystal at rev-vdW-DF2's lattice (a = 6.520, b = 3.632, c = 4.994 Å), and is 8.2 Å thick, with its lowest 56% of atoms held and Si outermost. In rev-vdW-DF2 it had the lowest surface energy of 38 endings of 9 low-index faces that aren't polar, each in its smallest cell, at chemical potentials midway between those of the film's equilibria with its two neighbouring solids. In rev-vdW-DF2's tests of this slab with Cl, CO and an adatom, a finer k-mesh than the energies' moved an energy of adsorption by up to 0.005 eV (0.3%), a wider cell (where the site was the same) by 0.006 eV (0.4%), and more held layers by 0.03 eV (1.6%), where the percentages are of those energies' mean size.", "method": "Plane-wave PAW DFT in our DFT code. rev-vdW-DF2 made the structures and vibrations, from starts that learned potentials proposed, and r²SCAN+rVV10, optB88-vdW and RPBE are single points on those structures. optB88-vdW is close kin to rev-vdW-DF2, so their agreement shows little, and RPBE has no dispersion, so it binds large fragments too weakly. A star marks what is adsorbed. Each fragment is alone in its cell on a clean face, where a film that grows is crowded and rough. Energies are electronic, with no zero-point energy unless they say so. The slab is Ti32Si32, with its lowest 36 atoms held, in a cell of 0.97 nm² by 25 Å, with a dipole correction. Its k-mesh is 2×2 shifted for structures and 3×3 shifted for energies, which are extrapolated from a Gaussian smearing of 0.2 eV. Each energy had a search for lower electronic states. rev-vdW-DF2's also tested for a magnet, and the other methods have spin only where it found one. Wavenumbers are with the slab held still, so by the reduced mass the stretch of a bond to one of its atoms is too low, by up to about half where that atom is much the lighter. Reactants and products are each at their lowest found, and apart, from runs that aren't among those timed here. Free molecules and solids were relaxed in rev-vdW-DF2 too, in cells and meshes of their own, and each method has one cutoff for them and the slab. Atoms count as bonded within 1.22 times the sum of their covalent radii plus 0.1 Å, and hollows of different stacking aren't told apart.", "search": "The learned potential PET-MAD began 18 scans and 40 guesses with the bonds half made, and refined the lowest, which it also tried at 24 other places. Another learned potential climbed from 32 copies of the lowest tops. DFT tried 3 of the lowest paths, and a lower one may exist. Moves between sites and conformers are taken to be faster than the step. One calculator jumped between all these structures, which is the likely cause of any warning on its trajectory's energy.", "known_errors": ["Against 15 barriers of small molecules on Ru, Rh, Ir and NiAl, derived from measurements (three are those of functionals that match molecular beams, one of them RPBE), the mean absolute error was 0.41 eV (46% of the mean size) in rev-vdW-DF2, 0.50 (55%) in r²SCAN+rVV10, 0.35 (39%) in optB88-vdW and 0.16 (18%) in RPBE. On average rev-vdW-DF2 put the 7 from the gas 0.56 eV (77%) too low, the 5 splittings on the surface 0.29 eV (31%) too low and the 3 recombinations 0.28 eV (22%) too high. In rev-vdW-DF2, 29 differences between them of over 0.2 eV (0.87 on average) were 58% off, and 86% had the right sign. So rev-vdW-DF2 missed our pass mark (0.2 eV and 25%, with differences under 50% off and 85% right in sign). RPBE met it. Trends between faces are barely tested. No measured case had a halogen, a precursor or a large ligand, or was on Mo or a silicide.", "A random 162 steps were searched again on PET-MAD alone, about three times as hard and from another seed. In rev-vdW-DF2 its top was over 0.1 eV lower (about 14% of a typical barrier) in 24, and that much higher in 11. Only 10 of the lower ones were converged saddles that lead to the products, and those were at most 0.5 eV lower.", "As a test of the program alone, VASP made r²SCAN+rVV10 single points on the same structures for 1099 steps of smaller fragments without spin. Its barriers differed from our DFT code's by a mean 0.004 eV (0.6% of their mean size), and by at most 0.03."], "outcome": "The top is a saddle that was converged on DFT's forces, with a negative curvature along its mode. DFT relaxations from its two sides gave the structures before and after it. Those could stop at 0.05 eV/Å, so either may be a shelf and no true minimum.", "top_above_the_reactants_eV": {"rev-vdW-DF2": 0.72, "r²SCAN+rVV10": 0.83, "optB88-vdW": 0.71, "RPBE": 0.96, "range": "0.25 eV, 31% of their mean size (0.12 eV without RPBE)"}, "top_above_the_free_molecule_eV": {"rev-vdW-DF2": -0.21, "r²SCAN+rVV10": -0.13, "optB88-vdW": -0.25, "RPBE": 0.63, "range": "0.88 eV, 289% of their mean size (0.12 eV without RPBE)", "signs": "differ, but only by RPBE's"}, "reaction_energy_eV": {"rev-vdW-DF2": -0.93, "r²SCAN+rVV10": -0.95, "optB88-vdW": -0.87, "RPBE": -0.53, "range": "0.42 eV, 51% of their mean size (0.08 eV without RPBE)", "signs": "agree"}, "rates": {"about": "By transition-state theory, at kT/h over the highest in free energy of the top and the two sides, with no tunnelling, diffusion or count of equivalent paths. Where two fragments meet, a constant is per site, and is to be multiplied by both coverages. The adsorbate's atoms vibrate harmonically on a rigid slab, with imaginary modes and those under 50 cm⁻¹ raised to that, which understates the entropy of what is loosely bound.", "°C": [200, 300, 400], "forward": {"rev-vdW-DF2_zero_point_change_to_the_top_eV": -0.06, "rev-vdW-DF2_prefactor_over_the_top_at_300_°C_per_s": "1.5e+12", "log10_rate_constant_per_s": {"rev-vdW-DF2": [5.1, 6.3, 7.2], "r²SCAN+rVV10": [3.9, 5.4, 6.4], "optB88-vdW": [5.2, 6.4, 7.3], "RPBE": [2.6, 4.3, 5.5], "range": [2.6, 2.1, 1.8], "range_without_RPBE": [1.3, 1.0, 0.9]}}, "backward": {"rev-vdW-DF2_zero_point_change_to_the_top_eV": -0.02, "rev-vdW-DF2_prefactor_over_the_top_at_300_°C_per_s": "1.9e+13", "log10_rate_constant_per_s": {"rev-vdW-DF2": [-4.1, -1.0, 1.2], "r²SCAN+rVV10": [-5.5, -2.2, 0.2], "optB88-vdW": [-3.3, -0.3, 1.7], "RPBE": [-2.3, 0.5, 2.4], "range": [3.2, 2.7, 2.2], "range_without_RPBE": [2.2, 1.9, 1.5]}}, "from_the_gas": {"about": "Of an ideal gas that is trapped at every collision, and then either leaves or takes this step, on 15 sites a nm².", "collisions_per_site_and_s_at_10_Pa": [6800.0, 6200.0, 5700.0], "log10_chance_per_collision": {"rev-vdW-DF2": [-1.0, -1.2, -1.4], "r²SCAN+rVV10": [-1.8, -1.9, -1.9], "optB88-vdW": [-0.6, -0.8, -1.0], "RPBE": [-9.9, -8.6, -7.6], "range": [9.3, 7.8, 6.6], "range_without_RPBE": [1.2, 1.1, 0.9]}}}, "in_rev-vdW-DF2": {"apart": {"CH3I*": "I to 1 Ti", "CH3*": "C to 1 Si and 2 Ti; H to 1 Ti", "I*": "I to 2 Ti"}, "along_the_path": {"before": {"eV_against_the_top_on_the_structures_mesh": -0.71, "parting_C1–I5_Å": 2.19, "bonded": "I to 1 Ti"}, "top": {"eV_against_the_top_on_the_structures_mesh": 0.0, "parting_C1–I5_Å": 2.66, "bonded": "I to 1 Ti"}, "after": {"eV_against_the_top_on_the_structures_mesh": -1.44, "parting_C1–I5_Å": 4.07, "bonded": "C to 1 Si and 2 Ti; I to 1 Ti"}}, "at_the_top": {"bonds_to_the_slab_Å": {"I5–Ti(s)": [2.77]}, "own_bonds_Å": {"C1–H2": 1.09, "C1–H3": 1.09, "C1–H4": 1.09}, "bader_charge_e": -0.33, "bader_charges_e": {"C1": -0.17, "H2": 0.05, "H3": 0.01, "H4": 0.07, "I5": -0.29}, "work_function_eV": {"clean": 4.59, "with_it": 4.54}, "d_band_centre_of_the_bonded_atoms_when_clean_eV": 0.99, "largest_move_of_a_slab_atom_Å": 0.18, "wavenumbers_cm-1": "340i 34 49 94 118 192 306 654 744 842 1275 1347 2913 3102 3165", "structure_Å": "C1 0.00 0.00 2.01; H2 -0.68 -0.79 1.71; H3 0.18 0.88 1.39; H4 0.70 -0.17 2.83; I5 -2.23 1.37 2.46; Ti(s) -2.37 2.02 -0.23"}}, "notes": ["No barrier was sought between the gas and its adsorbed state."], "run_times": ["a search for a fragment's poses with the learned potential PET-MAD (69 atoms): 215 s on 16 vCPUs (Intel Xeon).", "a search for a step's saddles with the learned potential PET-MAD (69 atoms): 648 s on 16 vCPUs (AMD EPYC).", "rev-vdW-DF2 search for a saddle and its ends in our DFT code, with the learned potential PET-MAD choosing the steps (69 atoms): 495 s on 16 vCPUs (AMD EPYC).", "rev-vdW-DF2 relaxation of a slab in our DFT code (64 atoms): 52 s on 16 vCPUs (Intel Xeon).", "rev-vdW-DF2 single point on a slab in our DFT code, with a search for lower electronic states, 3 runs (64 to 69 atoms): 60 to 783 s each on 16 vCPUs (AMD EPYC, Intel Xeon).", "r²SCAN+rVV10 single point on a slab in our DFT code, with a search for lower electronic states, 2 runs (64 to 69 atoms): 97 to 346 s each on 16 vCPUs (AMD EPYC, Intel Xeon).", "optB88-vdW single point on a slab in our DFT code, with a search for lower electronic states, 2 runs (64 to 69 atoms): 32 to 72 s each on 16 vCPUs (AMD EPYC, Intel Xeon).", "RPBE single point on a slab in our DFT code, with a search for lower electronic states, 2 runs (64 to 69 atoms): 27 to 32 s each on 16 vCPUs (AMD EPYC, Intel Xeon).", "searches for saddles and their ends with a learned potential, and not DFT (69 atoms): 21 s on one shared H100.", "rev-vdW-DF2 force constants of an adsorbate by finite differences in our DFT code (69 atoms): 272 s on 16 vCPUs (AMD EPYC)."]}